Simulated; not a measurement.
{"film": "amorphous In–Ga oxide (In:Ga = 1:2)", "defect": "one H in an oxygen vacancy", "method": "Plane-wave PAW DFT in VASP 6.6.1, with the potentials In_d, Ga_d_GW, Zn, O and H, at 450 eV, in a periodic amorphous cell of about 72 metal atoms, made self-consistent at the one k-point (¼, ¼, ¼). Each run begins with a rough one in PBEsol, which in a charged cell gives a BRMIX warning, as it starts from neutral atoms. Every run is a single point at a structure that r²SCAN relaxed in our DFT code, in a cell that a learned potential had quenched. A defect's structure is a minimum from a search about one site. It needn't be the lowest there, nor its charge the stable one. The cell has one defect for about 100 O, and a uniform background cancels any charge. Its O are matched to the perfect film's by the least movement, which also names any vacant site, and a distance from the defect is from the nearest of that site and its H. r²SCAN and LAK are meta-GGAs, and HSE06 is a screened hybrid. A quadrupole coupling, as NMR sees it, is C_Q = eQV_zz/h, where V_zz is the largest principal value in size of the electric field gradient at the nucleus, with the atoms at rest and no spin. η is that tensor's asymmetry, from 0 to 1, and near 1 the sign of C_Q means little. Q is 2.85783 for ²H, −25.58 for ¹⁷O, 772 for ¹¹⁵In, 107 for ⁷¹Ga and 122 for ⁶⁷Zn, in mb (Pyykkö, Mol. Phys. 116, 1328, 2018), the last good to 8%. The cores are frozen, so their polarisation is left out. The atoms described are any H, any hydroxyl's O, the nearest metal to any H on metal and, where electrons are trapped, the nearby metal or pair of metals whose spheres gain most s electrons in r²SCAN. Beside an H, those must also match the metals that hold the electrons in our DFT code. If that leaves no O or no metal, the most changed one is added, which is that within 4 Å whose 1s level the defect moves most, up or down. In, Ga and Zn count as bonded to O within 2.65, 2.35 and 2.5 Å, and to H within 2.45, 2.2 and 2.25, and H to O within 1.3.", "film's_making": "The film is modelled by 8 cubic, periodic and stoichiometric cells of 180 atoms, with no surface and no hydrogen of their own. A learned potential cooled each from a melt, at 10 K/ps from 1,900 to 700 K, at no pressure. r²SCAN relaxed the cells to zero pressure, though a cube keeps a shear stress of about 1 GPa, and aged them: it put a vacancy (neutral, and +2) or a proton at each O, or a hydride beside each metal atom, relaxed, undid that and relaxed again, and kept any form that was over 0.04 eV lower with no O–O or metal–metal bond. A wider search can still find lower ones. A sputtered or ALD film isn't made so, and its structure may differ.", "known_errors": "Against PySCF's r²SCAN with all electrons in 11 small molecules, the gradients at In, Ga and Zn were on average 10 to 12% too small with the usual potentials, and 2 to 4% with semicore ones, which free the next s and p shells. With either they were about 4% too small at O, and 3% too large at H. In four cells of amorphous InGaZnO₄, semicore potentials raised In's by 10%, Ga's by 9% and Zn's by 4%. No value here is corrected for that. In five defects' cells with the usual potentials, a cutoff of 600 eV or four k-points moved an element's in r²SCAN by under 1% on average. No larger cell was tried, and no second code has repeated a film.", "lab_check": "Against seven measured couplings of Zn, Ga and O in crystalline oxides and hydroxides, r²SCAN's median miss was 20%, which misses our bar of 15%, LAK's 20% and HSE06's 18%. r²SCAN's were 20 to 26% too small at three Ga, 43% at the one Zn, and up to 17% too large at three O. With semicore potentials, which we tried afterwards, its median miss was 18%. We found none at In or H, or in a film.", "series": "Quadrupole couplings: single H atoms in oxygen vacancies in amorphous In–Ga oxide (In:Ga = 1:2)", "cell": {"name": "cell 1, site 135", "atoms_with_no_defect": "In24 Ga48 O108", "side_Å": 13.02, "film's_density_g/cm³": 5.82}, "charge": "+1", "hydrogen_is": "H on metal", "metals_about_the_vacant_site_in_the_perfect_film": "InGa3", "atoms_within_4_Å_of_the_defect_or_described_below,_by_their_numbers_in_this_cell,_xyz_in_Å": "the vacant site: 0.12 -0.44 0.40; H 179: 0.00 0.00 0.00; In 16: -1.71 0.50 -0.42; Ga 51: 1.63 0.95 0.87; Ga 64: 0.16 -1.89 1.89; O 123: 0.79 0.06 2.31; O 96: 1.50 -2.33 0.45; Ga 44: 1.62 -1.44 -1.21; O 117: 1.00 -0.21 -2.50; O 158: 2.68 -0.05 -0.38; O 112: -1.09 2.51 -0.38; O 156: -0.26 -2.43 -1.54; O 147: -2.54 -1.36 0.26; O 116: 1.60 2.50 -0.15; O 79: -1.89 -0.02 -2.53; Ga 28: -1.76 -2.84 -0.48; O 86: -0.80 -3.42 1.03; Ga 53: -0.58 -1.24 -3.01; O 101: -1.87 0.83 2.82; Ga 25: 0.25 3.12 -1.46; O 92: -1.13 -1.89 3.28; O 134: 1.40 -2.74 2.94; Ga 41: -0.22 1.27 3.63; In 11: 2.90 1.50 -1.89; O 173: -3.43 1.55 0.26; O 152: 3.22 1.38 1.82; In 8: 0.83 -4.28 -0.31", "nuclei": [{"nucleus": "²H of atom 179", "is": "an H on metal", "neighbours_(and_how_many_O_each_metal_has)": "In at 1.83 Å (4 O), Ga at 2.08 Å (4 O); nearest O at 2.44 and 2.71 Å", "C_Q_MHz": {"r²SCAN": 0.051, "LAK": 0.052, "HSE06": 0.052}, "η": {"r²SCAN": 0.2, "LAK": 0.2, "HSE06": 0.21}}, {"nucleus": "¹⁷O of atom 123", "is": "the most changed O within 4 Å", "neighbours_(and_how_many_O_each_metal_has)": "Ga at 1.90 Å (4 O), Ga at 2.06 Å (5 O), Ga at 2.09 Å (5 O), In at 2.32 Å (6 O)", "from_the_defect_Å": 2.08, "in_the_perfect_film": "Ga at 1.84 Å (4 O), Ga at 1.91 Å (5 O), In at 2.10 Å (6 O)", "moved_from_there_Å": 0.54, "in_the_perfect_film_in_r²SCAN": {"C_Q_MHz": 4.34, "η": 0.84}, "C_Q_MHz": {"r²SCAN": 3.27, "LAK": 3.17, "HSE06": 3.3}, "η": {"r²SCAN": 0.29, "LAK": 0.29, "HSE06": 0.3}}, {"nucleus": "¹¹⁵In of atom 16", "is": "the nearest metal to an H on metal", "neighbours": "O at 2.11, 2.13, 2.15 and 2.19 Å; H at 1.83 Å; nearest metal Ga at 3.09 Å", "from_the_defect_Å": 1.83, "in_the_perfect_film": "O at 2.09, 2.12, 2.14, 2.16 and 2.18 Å; nearest metal Ga at 3.09 Å", "moved_from_there_Å": 0.13, "in_the_perfect_film_in_r²SCAN": {"C_Q_MHz": 211, "η": 0.86}, "C_Q_MHz": {"r²SCAN": 276, "LAK": 272, "HSE06": 287}, "η": {"r²SCAN": 0.33, "LAK": 0.34, "HSE06": 0.33}}], "other_atoms_within_4_Å": {"columns": "the atom (and its neighbours), its distance from the defect in Å, C_Q in MHz in the perfect film in r²SCAN, the same here in r²SCAN, LAK and HSE06, and η here in r²SCAN", "rows": ["Ga 51 (4 O and 1 H, was 5 O) 2.08 14.9 -16.1 -16.4 -17.0 0.34", "Ga 64 (5 O) 2.08 -14.6 13.2 13.3 13.6 0.87", "O 96 (InGa3) 2.34 2.63 3.06 2.96 3.11 0.20", "Ga 44 (5 O, was 6 O) 2.42 -26.7 -19.6 -19.7 -20.2 0.85", "O 117 (InGa3) 2.71 1.77 1.95 -1.87 2.04 0.98", "O 158 (In2Ga2) 2.71 1.18 1.66 1.61 1.65 0.15", "O 112 (InGa2) 2.76 5.49 5.23 4.86 5.43 0.37", "O 156 (InGa3) 2.81 4.08 4.31 4.05 4.50 0.52", "O 147 (InGa2) 2.82 5.10 4.98 4.66 5.19 0.13", "O 116 (In2Ga2) 2.97 3.07 3.77 3.58 3.84 0.54", "O 79 (InGa2) 3.16 4.94 4.94 4.55 5.20 0.47", "Ga 28 (4 O) 3.17 17.5 16.8 16.8 17.3 0.33", "O 86 (In2Ga2) 3.18 2.50 2.72 2.62 2.74 0.66", "Ga 53 (5 O) 3.31 -17.1 15.2 15.2 15.8 0.95", "O 101 (Ga3) 3.38 3.61 3.87 3.62 4.02 0.34", "Ga 25 (5 O) 3.46 -17.6 -19.8 -20.0 -20.7 0.75", "O 92 (InGa2) 3.46 5.24 5.38 5.11 5.57 0.63", "O 134 (InGa2) 3.66 4.59 4.41 4.10 4.65 0.60", "Ga 41 (5 O, was 4 O) 3.67 15.7 15.0 15.2 15.6 0.98", "In 11 (6 O) 3.77 -238 -240 -237 -256 0.96", "O 173 (InGa2) 3.78 2.90 3.12 2.94 3.24 0.38", "O 152 (In3Ga) 3.87 1.29 1.90 1.77 1.97 0.16", "In 8 (6 O) 3.97 244 197 195 206 0.52"]}, "run_times": ["r²SCAN ground state, with core levels and field gradients, in VASP, 2 runs (180 atoms): 533 to 835 s each on 16 vCPUs (AMD EPYC).", "LAK ground state, with core levels and field gradients, in VASP (180 atoms): 864 s on 16 vCPUs (AMD EPYC).", "HSE06 ground state, with core levels and field gradients, in VASP (180 atoms): 3,470 s on 16 vCPUs (Intel Xeon)."]}